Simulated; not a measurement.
{"formula": "Ba3In4Bi2", "space_group": "C2/m", "property": "Bader charges", "method": {"name": "r²SCAN+rVV10, with Bader's analysis of the density", "program": "our DFT code", "known_error": "In our tests on over 100 crystals, our DFT code's and VASP's mean charges of an element differed by 0.01 e in the median, and by about 0.3 e at most, in perchlorates, where our DFT code's match a calculation with all the electrons."}, "notes": ["Sites are numbered by element in the order of the structure's list, and are given only where an element's atoms differ by 0.05 e or more.", "A Bader charge is not an oxidation state: in a salt it's usually smaller, and in an alloy it also counts how the atoms share the space.", "Our own script averages the atoms' charges, and gives any maximum of the density on a bond between two like atoms of a non-metal or metalloid to those atoms.", "Electrons between the atoms, as in an electride, count as an atom's unless the density has a maximum there.", "The values leave out spin–orbit coupling."], "structure": {"cell": {"a": 13.663, "b": 4.864, "c": 10.453, "beta": 114.77}, "sites": [["Ba", "2a", 0, 0, 0], ["Ba", "4i", 0.3058, 0, 0.3462], ["In", "4i", 0.0152, 0, 0.6538], ["In", "4i", 0.2434, 0, 0.9272], ["Bi", "4i", 0.4057, 0, 0.7147]], "relaxed_in": "r²SCAN+rVV10", "starting_structure": "a calculated one from the Alexandria database"}, "values": {"mean_charges_e": {"Ba": 1.22, "In": -0.35, "Bi": -1.12}, "charges_of_unlike_sites_e": {"In1": -0.24, "In2": -0.46}, "mean_basin_volumes_Å3": {"Ba": 29.9, "In": 33.3, "Bi": 46.2}}, "ground_state": {"method": "r²SCAN+rVV10", "program": "our DFT code", "energy_above_hull_meV_per_atom": 83, "magnetic_order": "none"}, "run_times": {"this_property": ["Our DFT code, r²SCAN+rVV10 single point with Bader charges (9 atoms, 288 k-points): 19 s on 16 vCPUs (AMD EPYC)."]}}